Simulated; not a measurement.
{"material": "amorphous C₇₂H₂₈ at 2.498 g/cm³", "family": "covalent amorphous films", "design": {"base": "C", "second": "H", "second_percent": 28, "third": null, "third_percent": 0, "fourth": null, "fourth_percent": 0, "packing": 88}, "nominal_atomic_percent": {"C": 72.0, "H": 28.0}, "method": "One cell of this glass, which learned potentials quenched from the melt and DFT then relaxed. One cell's values scatter about the glass's. Springs hindered gas molecules from forming while it was hot, and where there is Si they also hinder any O from bonding to C or H. The density is an input. So fast a quench leaves far more dangling bonds than a real film has, and the composition may really crystallise or unmix. VASP then calculated the cells in r²SCAN+rVV10 at one k-point, without spin. A cell counts as relaxed if no force is over 0.15 eV/Å. A learned potential proposes how the ions follow a strain or a field, and directions in which it slides are pinned. That can leave one cell's modulus a fifth too high. The moduli are Voigt's averages, an upper bound. Neighbours are counted within 0.4 Å of the sum of their covalent radii but not across four-membered rings, and their means are over the atoms other than hydrogen. The mean bond length averages each kind of bond's median, and leaves out bonds to hydrogen. The formation energy is from the elements' crystals and molecules, whose runs had their own cutoff and k-meshes, with no correction. The electrons' responses are plain r²SCAN's. The spectrum is of independent electrons on a finer mesh, with the empty bands raised by HSE06's shift. The index is at 633 nm, from ε∞ in a finite field, with that spectrum's dispersion. A defect's absorption can pull a cell's index below √ε∞.", "check_against_measurements": {"summary": "Against measurements on deposited films, at their measured densities, this method's mean error, and its root-mean-square error in a change, were: Young's modulus 15% high and 31% (9 cases, and 4 with no value); index 31% high and 76% (10 cases, and 7 with no value); dielectric constant κ 4% low and 23% (13 cases, and 1 with no value). Over amorphous materials of all sorts, they were 1% high and 2% for 50 bond lengths, and 1% high and 13% for 53 coordination numbers. The index did no better than predicting no change. No formation energy or thermal conductivity was compared.", "properties": {"Young's modulus": {"bar": "missed, with an error in a change of 31%, against a bar of 22% and 143% for predicting no change", "least_change_taken_as_resolved": "37%"}, "dielectric constant κ": {"bar": "missed, with an error in a change of 23%, against a bar of 15% and 40% for predicting no change", "least_change_taken_as_resolved": "27%"}, "mean bond length": {"bar": "missed, with an error in a change of 2.7% among films, against a bar of 2% and 22% for predicting no change", "least_change_taken_as_resolved": "4%"}, "mean coordination number": {"bar": "missed, with an error in a change of 13% (15% among films), against a bar of 10% and 69% for predicting no change", "least_change_taken_as_resolved": "17%"}}, "failed": {"refractive index": "an error in a change of 76%, against a bar of 3.5% and 18% for predicting no change"}}, "atoms_in_the_cell": {"C": 88, "H": 34}, "density_g_per_cm3": 2.498, "youngs_modulus_gpa": 369.798, "mean_coordination": 3.545, "mean_bond_length_angstrom": 1.492, "formation_energy_ev_per_atom": 0.337, "pressure_gpa": 16.18, "bulk_modulus_gpa": 229.453, "shear_modulus_gpa": 150.155, "hse06_gap_between_levels_at_gamma_ev": 0.323, "failures": ["It gave no response to a field. Its gap in r²SCAN is under 0.25 eV, which is too narrow for a finite field."], "structure_from_the_learned_potential": {"cubic_cell_side_angstrom": 8.985, "positions_angstrom": {"C": [[4.073, 1.355, 0.33], [7.824, 5.524, 2.339], [1.045, 3.223, 1.897], [0.871, 6.524, 3.71], [1.359, 7.055, 0.381], [0.547, 8.701, 4.761], [4.874, 4.149, 7.452], [7.665, 7.064, 0.548], [4.657, 0.084, 8.969], [0.001, 2.242, 2.207], [0.762, 6.262, 1.44], [4.471, 8.892, 5.227], [7.739, 8.948, 2.69], [8.802, 3.067, 8.753], [1.578, 6.099, 4.911], [6.29, 5.494, 2.167], [7.946, 5.687, 8.967], [5.791, 0.088, 8.009], [2.784, 7.596, 0.799], [3.381, 8.707, 4.27], [1.616, 1.1, 8.654], [7.237, 3.327, 5.398], [6.506, 1.1, 4.473], [6.786, 4.621, 8.879], [5.811, 8.159, 7.025], [8.952, 8.904, 1.805], [1.321, 8.964, 2.571], [0.844, 8.128, 5.953], [6.81, 1.043, 8.317], [1.511, 5.755, 2.602], [6.904, 7.871, 2.76], [1.549, 6.959, 5.938], [4.518, 7.821, 6.308], [7.041, 6.755, 1.864], [4.383, 5.536, 0.413], [2.648, 1.273, 0.805], [5.614, 4.789, 0.964], [2.869, 3.079, 6.674], [2.295, 3.915, 3.934], [3.017, 5.805, 2.624], [2.861, 5.395, 7.317], [2.275, 6.715, 7.146], [5.977, 7.839, 3.78], [4.368, 3.115, 6.724], [0.183, 1.611, 8.876], [8.898, 4.368, 3.848], [8.522, 5.005, 6.651], [8.768, 5.216, 1.125], [0.601, 3.972, 0.683], [2.584, 8.862, 1.734], [3.753, 7.952, 8.655], [1.106, 6.493, 8.062], [5.117, 2.19, 6.045], [8.203, 3.295, 4.314], [3.665, 6.449, 1.416], [2.532, 4.463, 6.357], [2.122, 4.82, 5.093], [8.881, 1.258, 1.259], [3.267, 7.888, 7.269], [3.431, 3.553, 1.778], [8.333, 2.179, 3.423], [1.134, 4.243, 3.018], [7.36, 3.25, 0.246], [5.703, 8.981, 4.516], [5.053, 2.338, 0.476], [7.071, 7.724, 6.415], [8.885, 5.784, 7.779], [3.967, 5.059, 8.167], [5.403, 6.611, 4.19], [4.647, 6.536, 5.479], [2.381, 2.379, 1.849], [6.405, 2.154, 8.96], [8.228, 0.881, 7.923], [2.339, 1.509, 3.094], [6.258, 4.649, 7.463], [3.412, 0.444, 2.939], [2.133, 2.155, 5.725], [8.459, 5.746, 3.729], [0.929, 8.035, 3.639], [7.326, 4.303, 6.444], [0.052, 7.596, 1.044], [4.804, 3.472, 1.209], [7.525, 1.063, 3.534], [2.548, 2.441, 4.299], [6.29, 2.23, 5.369], [3.446, 4.398, 3.033], [5.557, 5.502, 3.434], [4.785, 4.304, 3.755]], "H": [[7.748, 6.112, 4.444], [5.057, 5.731, 6.061], [1.477, 0.035, 8.542], [2.468, 8.949, 4.762], [7.094, 7.746, 8.928], [3.278, 7.646, 4.118], [2.527, 2.944, 7.698], [3.644, 2.393, 4.35], [6.135, 5.734, 7.338], [4.5, 7.159, 8.65], [2.901, 4.153, 1.04], [5.182, 8.766, 0.925], [7.423, 3.278, 1.34], [6.944, 6.877, 5.764], [2.005, 1.428, 7.719], [1.064, 2.34, 5.869], [1.451, 4.388, 0.142], [4.399, 0.829, 2.677], [3.655, 6.211, 5.235], [4.63, 4.234, 4.822], [4.518, 1.142, 5.789], [3.286, 6.447, 3.441], [5.304, 3.402, 3.432], [8.396, 1.23, 6.898], [8.931, 3.345, 7.722], [4.506, 7.026, 1.817], [7.789, 7.415, 7.154], [0.295, 4.801, 5.936], [8.472, 8.82, 7.959], [7.548, 8.504, 5.843], [2.317, 1.123, 5.975], [2.745, 8.792, 6.999], [0.343, 0.766, 4.715], [0.758, 8.667, 6.865]]}}, "structure_relaxed_by_dft": {"cubic_cell_side_angstrom": 8.985, "positions_angstrom": {"C": [[4.094, 1.349, 0.348], [7.828, 5.496, 2.339], [1.04, 3.221, 1.882], [0.878, 6.527, 3.691], [1.352, 7.074, 0.378], [0.543, 8.71, 4.739], [4.89, 4.161, 7.456], [7.663, 7.061, 0.561], [4.673, 0.07, 8.958], [8.971, 2.252, 2.195], [0.764, 6.273, 1.441], [4.445, 8.731, 5.177], [7.694, 8.965, 2.673], [8.812, 3.071, 8.739], [1.587, 6.114, 4.9], [6.298, 5.47, 2.162], [7.95, 5.691, 8.968], [5.805, 0.068, 8.006], [2.784, 7.606, 0.795], [3.311, 8.719, 4.313], [1.632, 1.102, 8.647], [7.234, 3.303, 5.405], [6.447, 1.119, 4.452], [6.797, 4.628, 8.876], [5.819, 8.141, 7.015], [8.901, 8.922, 1.792], [1.315, 8.984, 2.56], [0.848, 8.143, 5.936], [6.823, 1.033, 8.315], [1.527, 5.748, 2.594], [6.913, 7.857, 2.774], [1.54, 6.966, 5.93], [4.52, 7.771, 6.321], [7.058, 6.733, 1.885], [4.41, 5.569, 0.402], [2.664, 1.265, 0.813], [5.62, 4.804, 0.944], [2.876, 3.097, 6.696], [2.306, 3.912, 3.919], [3.043, 5.816, 2.627], [2.893, 5.419, 7.303], [2.255, 6.726, 7.15], [5.978, 7.813, 3.788], [4.386, 3.105, 6.781], [0.207, 1.614, 8.847], [8.946, 4.354, 3.892], [8.514, 5.023, 6.642], [8.782, 5.214, 1.122], [0.613, 3.973, 0.671], [2.581, 8.863, 1.728], [3.746, 7.961, 8.643], [1.084, 6.524, 8.06], [5.11, 2.141, 6.111], [8.214, 3.272, 4.331], [3.681, 6.474, 1.42], [2.564, 4.483, 6.343], [2.106, 4.818, 5.086], [8.871, 1.264, 1.234], [3.257, 7.893, 7.258], [3.428, 3.565, 1.761], [8.307, 2.19, 3.406], [1.157, 4.236, 3.008], [7.364, 3.255, 0.242], [5.683, 8.954, 4.505], [5.076, 2.321, 0.516], [7.087, 7.732, 6.389], [8.883, 5.798, 7.783], [3.977, 5.084, 8.163], [5.407, 6.572, 4.187], [4.65, 6.482, 5.47], [2.397, 2.384, 1.841], [6.424, 2.141, 8.977], [8.245, 0.875, 7.908], [2.341, 1.509, 3.093], [6.272, 4.672, 7.467], [3.39, 0.421, 2.958], [2.121, 2.188, 5.743], [8.472, 5.72, 3.724], [0.955, 8.037, 3.621], [7.332, 4.303, 6.45], [0.048, 7.599, 1.057], [4.814, 3.493, 1.182], [7.454, 1.087, 3.504], [2.549, 2.446, 4.306], [6.276, 2.229, 5.379], [3.463, 4.396, 3.036], [5.577, 5.466, 3.436], [4.811, 4.259, 3.751]], "H": [[7.764, 6.092, 4.447], [5.053, 5.661, 6.038], [1.489, 0.039, 8.522], [2.482, 0.109, 4.892], [7.078, 7.747, 8.952], [2.901, 7.685, 4.248], [2.488, 2.988, 7.707], [3.644, 2.378, 4.377], [6.159, 5.758, 7.321], [4.468, 7.152, 8.612], [2.897, 4.166, 1.027], [5.198, 8.723, 0.906], [7.42, 3.29, 1.338], [6.97, 6.863, 5.757], [2.046, 1.435, 7.723], [1.053, 2.392, 5.89], [1.472, 4.386, 0.133], [4.395, 0.782, 2.714], [3.65, 6.18, 5.225], [4.654, 4.182, 4.822], [4.526, 1.211, 5.946], [3.312, 6.473, 3.437], [5.323, 3.353, 3.421], [8.404, 1.203, 6.872], [8.933, 3.353, 7.706], [4.513, 7.065, 1.823], [7.805, 7.438, 7.139], [0.294, 4.798, 5.941], [8.489, 8.81, 7.964], [7.554, 8.504, 5.796], [2.275, 1.157, 6.015], [2.76, 8.811, 6.967], [0.378, 0.785, 4.705], [0.8, 8.712, 6.837]]}}, "run_times": ["melt and quenches on learned NEPs in LAMMPS, and an anneal on PET-MAD-S 1.6, 6 runs (121 to 122 atoms): 4,918 to 9,835 s each on 4 vCPUs (AMD EPYC, Intel Xeon).", "r²SCAN+rVV10 relaxation in VASP, 5 runs (121 to 122 atoms): 278 to 601 s each on 16 vCPUs (AMD EPYC, Intel Xeon).", "a step, with no result, 3 runs: 59 to 3,727 s each on 16 vCPUs (AMD EPYC, Intel Xeon).", "r²SCAN+rVV10 elastic constants in VASP, 4 runs (121 to 122 atoms): 488 to 860 s each on 16 vCPUs (AMD EPYC, Intel Xeon).", "HSE06 levels in VASP, 3 runs (121 to 122 atoms): 72 to 99 s each on 16 vCPUs (AMD EPYC, Intel Xeon).", "r²SCAN optical spectrum in VASP, 3 runs (121 to 122 atoms): 285 to 387 s each on 16 vCPUs (AMD EPYC, Intel Xeon).", "r²SCAN+rVV10 elastic constants in VASP, with no result: 375 s on 16 vCPUs (AMD EPYC)."]}